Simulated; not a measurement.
{"formula": "SrZn2Sn2", "space_group": "P2_1/m", "property": "plasma frequency and Fermi velocity", "method": {"name": "r²SCAN", "program": "The DFT code and BoltzTraP2 26.3.1", "known_error": "In our tests on 28 metals, its plasma frequencies missed the measured ones by 13% in the median and were mostly too high, most of all in the magnets Fe and FeSn, at 1.7 and 2.6 times the measured."}, "caution": "Some of these results are doubtful; see the notes after them.", "values": {"plasma_frequency_eV": null, "rms_fermi_velocity_1e5_m_per_s": null, "resistivity_times_mean_free_path_1e-16_ohm_m2": null}, "structure": {"cell": {"a": 4.684, "b": 4.595, "c": 11.296, "beta": 90.91}, "sites": [["Sr", "2e", 0.2346, 0.25, 0.2456], ["Zn", "2e", 0.2487, 0.25, 0.6377], ["Zn", "2e", 0.7874, 0.25, 0.9987], ["Sn", "2e", 0.2872, 0.25, 0.8698], ["Sn", "2e", 0.7458, 0.25, 0.5016]], "relaxed_in": "r²SCAN", "starting_structure": "a calculated one from the Materials Project"}, "ground_state": {"method": "r²SCAN", "program": "dft", "energy_above_hull_meV_per_atom": 0, "magnetic_order": "none"}, "notes_on_the_results": {"notes": ["BoltzTraP2 interpolated the bands from 1696 irreducible k-points. The sums over the Fermi surface are at 300 K, without spin–orbit coupling. The plasma frequency is Drude's, unscreened. All electrons are taken to have one mean free path λ, which isn't calculated. Correlations that make electrons heavier are left out. The figures below failed a check, so they are only a guide, and aren't given as values.", "The plasma frequency is 5.28 eV along a, 4.76 along b and 1.61 along c, with a root mean square of 4.21. The root-mean-square velocity is 9.28 × 10⁵ m/s.", "The resistivity times λ is 20.5 × 10⁻¹⁶ Ω m² along a, 21.0 along b and 131 along c, with a harmonic mean of 28.8.", "These figures aren't quite converged: between the two densest k-meshes that were used, the lowest, the middle and the highest plasma frequency differ by 0.10, 0.42 and 0.26 eV, and their root mean square by 6%.", "These figures fail our check of the slopes at some points, where the interpolated ones are about 14% too shallow."]}, "run_times": {"this_property": ["r²SCAN single point with band energies, 7 runs (10 atoms, 196 k-points): from 17 s (bands at 88 k-points) to 1.8 min (bands at 1,696 k-points) on 16 vCPUs, summing to 4.0 min.", "BoltzTraP2, band interpolation and Boltzmann transport, 4 runs (10 atoms, 5 bands): from 5 s (88 irreducible k-points) to 16 s (1,696 irreducible k-points) on 4 vCPUs (Intel Xeon), summing to 37 s.", "Together these used 66 vCPU-minutes."]}}